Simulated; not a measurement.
{"formula": "CrTiO3(OH)", "space_group": "Pmc2_1", "property": "effective masses", "method": {"name": "r²SCAN+U without spin–orbit coupling or phonons, as the bare bands' conductivity masses, averaged over each edge's carriers at 300 K", "program": "The DFT code and BoltzTraP2 26.3.1"}, "notes": ["A carrier's mass is the harmonic mean over directions.", "The distance to the next band is the least at one k-point, among the states within 0.1 eV of the edge.", "The moments are held in their order, which a real crystal may have lost at 300 K. Another order, even of nearly the same energy, can halve or double a heavy mass.", "These masses can depend strongly on the U, and with the same U two codes differed by a quarter in one of our tests. Real carriers in such a crystal may hop as small polarons, which are left out.", "The remaining notes are on the crystal's structure and ground state.", "In our tests on oxides, the gap in r²SCAN with a U missed measured ones by 0.5 eV on average, and was about as often too wide as too narrow.", "r²SCAN+U can choose the wrong magnetic order, or give one to a crystal that really has none."], "caution": "Some of these results are doubtful; see the notes after them.", "structure": {"cell": {"a": 2.948, "b": 4.72, "c": 9.737}, "sites": [["Cr", "2a", 0, 0.2077, 0], ["Ti", "2b", 0.5, 0.302, 0.2829], ["O", "2a", 0, 0.084, 0.3582], ["O", "2a", 0, 0.4509, 0.168], ["O", "2b", 0.5, 0.0152, 0.1031], ["O", "2b", 0.5, 0.4163, 0.9139], ["H", "2b", 0.5, 0.1895, 0.6124]], "relaxed_in": "r²SCAN+U (U = 1 eV on Cr and 1.4 eV on Ti)", "starting_structure": "a calculated one, made by putting other elements into a structure from the Materials Project or the Crystallography Open Database and relaxing it with the learned potential PET-OMat"}, "values": {"electron_mass_mₑ": 3.6, "electron_masses_by_direction_mₑ": {"along a": 2.4, "along c": 3.0, "along b": 14}, "electron_density_of_states_mass_mₑ": 8.1, "effective_density_of_conduction_states_at_300_K_per_cm3": 5.7e+20, "distance_to_the_next_conduction_band_of_its_spin_eV": 0.01, "hole_mass_mₑ": 3.1, "hole_masses_by_direction_mₑ": {"along c": 1.8, "along b": 3.8, "along a": 6.4}, "hole_density_of_states_mass_mₑ": 3.2, "effective_density_of_valence_states_at_300_K_per_cm3": 1.4e+20, "distance_to_the_next_valence_band_of_its_spin_eV": 0.23}, "ground_state": {"method": "r²SCAN+U", "program": "dft", "energy_above_hull_meV_per_atom": 15, "magnetic_order": "antiferromagnetic"}, "notes_on_the_results": {"notes": ["The magnetic cell is twice as large as the crystal's primitive cell. That folds the bands, so the next band can be the same one, brought from another wavevector."], "on_the_method": {"known_error": "We have no test on magnets or on bands as narrow as its electrons' and holes', whose masses depend strongly on the functional and the U, and whose real carriers often hop as small polarons."}}, "run_times": {"this_property": ["r²SCAN+U single point with band energies, 7 runs (28 atoms, 144 k-points, spin-polarised): from 14 s (bands at 2 k-points) to 4.5 min (bands at 320 k-points) on 16 vCPUs, summing to 16 min.", "BoltzTraP2, band interpolation and Boltzmann transport (28 atoms, 14 bands, 503 irreducible k-points): 18 s on 4 vCPUs (AMD EPYC).", "Together these used 4.3 vCPU-hours."]}}